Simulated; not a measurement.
{"formula": "TlMgNpBr6", "space_group": "P-31c", "property": "refractive index and optical absorption", "method": {"name": "r²SCAN+rVV10 by independent particles, moved to HSE06's gap, without excitons, local fields, phonons or spin–orbit coupling", "program": "dft", "known_error": "In our test on PbTe, whose gap spin–orbit coupling nearly closes, this method falsely made it a solar cell of 28% efficiency."}, "notes": ["In a magnet one shift for all transitions is crude, and those within an ion's own shell, which colour many such crystals, are missing. With Tl and Np, spin–orbit coupling could lower the edge by anything from almost nothing to about 1.2 eV, and no value from this spectrum is corrected for that. If p, d or f levels of Tl and Np form a band edge, spin–orbit coupling mixes them, which can brighten a weak or forbidden transition, though not one that parity forbids, and can shrink the spread between polarisations. r²SCAN+rVV10 misplaces the f levels of Np, so the transitions from or to them are unreliable.", "Spin–orbit coupling, which is left out, splits a partly filled f shell, and may change the gap and this spectrum markedly.", "The onsets share the error of HSE06's gap. We have no test on such magnets, and in our tests on four magnetic dioxides of actinides HSE06 missed the measured gap by 0.3 eV on average.", "Coordinates of k are in the reciprocal axes of the conventional cell.", "The remaining notes are on the crystal's structure and ground state.", "A partly filled 5f shell has several states in r²SCAN, and a calculation can end in one that is up to 0.1 eV per atom above the lowest, with another gap and another ranking of the magnetic orders.", "The ground state's moments on neptunium are the spins alone, without the orbital moments that spin–orbit coupling brings. The real moments on neptunium, and their order, may be quite different, or they may vanish.", "r²SCAN puts the filled 5f levels of neptunium too high and the empty ones too low, so the real gap may be much wider than r²SCAN's, as it was by 1.5 to 2 eV in our tests of three dioxides.", "With spin–orbit coupling a gap in r²SCAN+rVV10 is usually too narrow, so it needn't be nearer the real one than the gap without.", "r²SCAN+rVV10 can choose the wrong magnetic order, or give one to a crystal that really has none."], "caution": "Some of these results are doubtful; see the notes after them.", "structure": {"cell": {"a": 7.283, "c": 13.594}, "sites": [["Tl", "2b", 0, 0, 0], ["Mg", "2c", "1/3", "2/3", 0.25], ["Np", "2d", "2/3", "1/3", 0.25], ["Br", "12i", 0.0231, 0.3819, 0.1345]], "relaxed_in": "r²SCAN+rVV10", "starting_structure": "a calculated one from the Alexandria database"}, "values": {"refractive_index_at_long_wavelengths": 1.82, "electronic_permittivity": 3.32, "refractive_index_at_589_nm": 1.86, "refractive_index_at_589_nm_by_polarisation": {"across c": 1.87, "along c": 1.83}, "birefringence_at_long_wavelengths": 0.034, "birefringence_at_589_nm": 0.038, "abbe_number": 33, "onset_of_direct_absorption_at_1_per_μm_eV": 4.7, "onset_above_band_gap_eV": 0.91, "onset_of_direct_absorption_at_10_per_μm_eV": 4.86, "direct_absorption_at_589_nm_per_μm": 0, "efficiency_of_an_ideal_solar_cell_0.5_μm_thick_by_direct_absorption_percent": 0.0}, "ground_state": {"method": "r²SCAN+rVV10", "program": "dft", "energy_above_hull_meV_per_atom": 77, "magnetic_order": "ferromagnetic", "kind_of_order_is_decided_in_this_method": false}, "notes_on_the_results": {"notes": ["Spin–orbit coupling takes much of r²SCAN+rVV10's gap, so this spectrum, which lacks it, may be far from the real one.", "Every transition is moved up by 1.85 eV, which makes the least direct gap 3.82 eV, as in HSE06. The band gap in HSE06 is 3.79 eV, and without phonons nothing is absorbed between the two.", "The transition across r²SCAN+rVV10's least direct gap, at a point near k = (0.22, −0.09, 0.02), is forbidden or nearly so: its Kane energy 2|p|²/m is under 0.01 eV. The first transition at that point whose mean Kane energy is 1 eV or more lies 2.64 eV higher.", "Direct absorption that is under 1 per μm, but can still matter in a thick piece, begins at the least direct gap of 3.82 eV.", "Some polarisation reaches 1 per μm at 4.64 eV, and at 4.84 eV all of them do, a spread of 0.19 eV. By axis, it is first reached at 4.64 eV across c and 4.84 eV along c.", "Up to 11 eV, the mean ε₂, smoothed by 0.1 eV, has peaks of 1.2 at 5.1 eV and 5.9 at 7.7 eV.", "The remaining notes are on the crystal's structure and ground state.", "The magnetic order is undecided, since the lowest states are too close to rank with confidence. The spins lie 7.3 Å or more apart and hardly couple, so they would be paramagnetic at all but the lowest temperatures."]}, "run_times": {"this_property": ["HSE06 single point with band energies (18 atoms, 18 k-points, bands at 5 k-points, spin-polarised): 12 min on 16 vCPUs (Intel Xeon).", "HSE06 single point with band energies (18 atoms, 18 k-points, bands at 5 k-points, spin-polarised): 4.4 min on 32 vCPUs (Intel Xeon).", "PBEsol+U single point, 2 runs (18 atoms, 2×2×2 k-mesh, spin-polarised): 21 s to 6.6 min each on 4 vCPUs (Intel Xeon).", "PBEsol+U search for the lowest filling of the orbitals (18 atoms, 2×2×2 k-mesh, spin-polarised, light settings): 4.0 min on 4 vCPUs (Intel Xeon).", "r²SCAN+rVV10 single point with independent-particle optics, 2 runs (18 atoms, 75 k-points, spin-polarised): 1.8 min (1 k-point for the optics, 61 empty bands) and 13 min (131 empty bands, k·p interpolation between the k-points) on 16 vCPUs (Intel Xeon).", "Together these used 9.9 vCPU-hours."]}}